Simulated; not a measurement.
{"formula": "Sc6SeS3", "space_group": "P2_1/m", "property": "plasma frequency and Fermi velocity", "method": {"name": "r²SCAN", "program": "The DFT code and BoltzTraP2 26.3.1", "known_error": "In our tests on 28 metals, its plasma frequencies missed the measured ones by 13% in the median and were mostly too high, most of all in the magnets Fe and FeSn, at 1.7 and 2.6 times the measured."}, "notes": ["BoltzTraP2 interpolated the bands from 1055 irreducible k-points. The sums over the Fermi surface are at 300 K, without spin–orbit coupling. The plasma frequency is Drude's, unscreened. All electrons are taken to have one mean free path λ, which isn't calculated. Correlations that make electrons heavier are left out.", "These are the figures of the magnetic order that is given, and can change much with that order."], "caution": "The crystal's structure or ground state is in some doubt; see the notes after the results.", "values": {"plasma_frequency_eV": 1.75, "rms_fermi_velocity_1e5_m_per_s": 2.25, "resistivity_times_mean_free_path_1e-16_ohm_m2": 38.5, "lowest_plasma_frequency_eV": 1.47, "highest_plasma_frequency_eV": 2.0, "resistivity_times_mean_free_path_along_best_axis_1e-16_ohm_m2": 31.3, "resistivity_times_mean_free_path_along_worst_axis_1e-16_ohm_m2": 52.1, "spin_polarisation_of_current_percent": 7}, "structure": {"cell": {"a": 10.696, "b": 3.619, "c": 11.145, "beta": 114.48}, "sites": [["Sc", "2e", 0.0323, 0.25, 0.3982], ["Sc", "2e", 0.2513, 0.25, 0.7647], ["Sc", "2e", 0.407, 0.25, 0.5674], ["Sc", "2e", 0.4356, 0.25, 0.1212], ["Sc", "2e", 0.7714, 0.25, 0.7301], ["Sc", "2e", 0.8911, 0.25, 0.0522], ["Se", "2e", 0.7897, 0.25, 0.4348], ["S", "2e", 0.0228, 0.25, 0.7753], ["S", "2e", 0.4128, 0.25, 0.3411], ["S", "2e", 0.652, 0.25, 0.0605]], "relaxed_in": "r²SCAN", "starting_structure": "a calculated one from the Alexandria database"}, "ground_state": {"method": "r²SCAN", "program": "dft", "energy_above_hull_meV_per_atom": 65, "magnetic_order": "ferromagnetic", "kind_of_order_is_decided_in_this_method": false}, "notes_on_the_results": {"notes": ["The plasma frequency is 2.00 eV along b, 1.74 at 12° from the normal to the bc plane and 1.47 at 12° from c, with a root mean square of 1.75.", "The resistivity times λ is 31.3 × 10⁻¹⁶ Ω m² along b, 37.5 at 15° from the normal to the bc plane and 52.1 at 15° from c, with a harmonic mean of 38.5.", "The mean plasma frequency is 1.28 eV for the majority spin and 1.19 eV for the minority spin, which add in squares. In these sums the two spins have 0.26 and 0.20 states per eV and atom, with root-mean-square velocities of 2.18 and 2.33 × 10⁵ m/s. With one relaxation time, the current's spin polarisation is 7%, in favour of the majority spin.", "The remaining notes are on the crystal's structure and ground state.", "The magnetic order is undecided, since a rougher run with opposed spins, which are slight within the atomic spheres, ended near or below parallel spins and wasn't followed up. DFT often gives a metal weak moments that the real one lacks, so this one's may not be real."]}, "run_times": {"this_property": ["r²SCAN single point with band energies, 8 runs (20 atoms, 216 k-points, spin-polarised): from 52 s (bands at 59 k-points) to 2.4 min (bands at 527 k-points) on 16 vCPUs (AMD EPYC), summing to 15 min.", "BoltzTraP2, band interpolation and Boltzmann transport, 4 runs (20 atoms): from 4 s (17 bands, 59 irreducible k-points) to 10 s (18 bands, 1,055 irreducible k-points) on 4 vCPUs, summing to 25 s.", "Together these used 3.9 vCPU-hours."]}}